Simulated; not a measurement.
{"material": "Ti3O", "space_group": "P-31c (163)", "method": "Plane-wave PAW DFT in our DFT code, on a perfect, fully ordered crystal, which may really be disordered, or stable only at another pressure or temperature. The main method, r²SCAN, relaxed it at 0 K within its space group, and searched its primitive cell for a lower electronic or magnetic state. Its Fermi surface is in r²SCAN, PBEsol, LAK (the meta-GGA of Lebeda, Aschebrock and Kümmel) and HSE06, all from that structure and any moments, with no further search. Spin–orbit coupling is left out unless it's named. The interpolated bands were cut into sheets at a row of energies, for a thermal mean at 295 K, and Chambers's formula was summed over the electrons' semiclassical orbits on them, without magnetic breakdown. Except in any section on phonons, the scattering isn't calculated. Every state is assumed to have either the same mean free path λ or the same relaxation time, whose size then cancels from the weak-field Hall coefficient.", "definitions": "The Hall tensor R is that of E = (R B) × J, and is negative for electrons. Its mean is a third of its trace. The Hall density is 1/|eR|, from that mean, and counts the carriers only for a single round pocket. ρλ is the resistivity times an equal path, and its mean is that of the mean conductivity. The Hall mobility is the size of the mean R over the mean resistivity, so in an anisotropic metal it mixes directions. It's left out where the anisotropy is extreme, or puts it above the mobility for every choice of axes. The ballistic conductance is per area of the named plane. x lies along a, y in the plane of a and b, and z at right angles to both.", "tests": "Our tests, as shares of a Hall tensor's largest component (or of 0.5e-10 m³/C, if that is more), for assumed scattering: in the main method, finer meshes and sheets moved about 4,000 metals' tensors at 0 K by a median 0.3%, about one in 100 by over 10%, and the worst by 56%. Our own sum over the triangles stands in for the orbits where the usual sheets failed, where ρλ differs over tenfold between directions, or where the tensors at 0 and 295 K lie very far apart. In PBEsol, VASP with BoltzTraP2 repeated 131 cells of up to 8 atoms within a median 2.5% for equal paths and 5% for equal times, though a tenth were over about 20% off, and the worst 73%. The finer settings moved the mean transverse magnetoresistance at 100 T nm by a median 0.3% of itself and up to 20%, where it's over 0.001%. HSE06's k-mesh is twice as coarse as the others', and neither it nor the phonons' meshes were tested.", "lab_check": "Our Hall coefficients missed their lab check, which was fixed beforehand for equal paths. In 15 nonmagnetic compounds at room temperature, two of them silicides and none an aluminide, the main method's differed from the measured ones by a median 59%, with one sign wrong, and 5 of 14 elements' signs were wrong too. For equal times the compounds' differed by 57%, with no sign wrong. With the phonons' own scattering they differed by 39%, with no sign wrong, in the 14 that gave a value. Most of the measurements are of films or were read off figures, and three doubtful ones were left out. Other studies of three of our worst misses, which we looked for only afterwards, differ from those used by up to tenfold and lie nearer to ours, so these figures may overstate our errors up to twofold.", "series": ["The O–Ti system: Hall coefficients"], "doubts": ["Some of these results are doubtful; see the notes after them."], "with_the_phonons'_scattering": "Its phonons weren't calculated, so its stability is unchecked too.", "Hall_coefficient_at_295_K_for_assumed_scattering_1e-10_m3_C": {"r²SCAN": {"equal_mean_free_paths": {"field along a": -2.69, "field along c": 8.36, "mean": 0.993}, "equal_relaxation_times": {"field along a": -5.85, "field along c": 11.1, "mean": -0.199}}, "PBEsol": {"equal_mean_free_paths": {"field along a": -3.09, "field along c": 10.3, "mean": 1.37}, "equal_relaxation_times": {"field along a": -8.66, "field along c": 10.2, "mean": -2.38}}, "LAK": {"equal_mean_free_paths": {"field along a": -2.47, "field along c": 6.96, "mean": 0.673}, "equal_relaxation_times": {"field along a": -4.09, "field along c": 10.7, "mean": 0.842}}, "HSE06": {"equal_mean_free_paths": {"field along a": -7.24, "field along c": 18.6, "mean": 1.38}, "equal_relaxation_times": {"field along a": -9.56, "field along c": 12.0, "mean": -2.37}}}, "its_mean_for_equal_paths": {"sign": "All 4 methods with a value have it positive, though they share that assumption.", "range_across_methods_1e-10_m3_C": 0.707, "as_percent_of_their_mean_size": 64.0, "equal_times_give_the_opposite_sign_in": ["r²SCAN", "PBEsol", "HSE06"]}, "by_band_in_r²SCAN_for_equal_paths": {"about": "The bands near the Fermi level, upwards in energy, but for those with next to no part. Two that a screw axis sticks together on a face of the zone count as one.", "bands": [{"percent_of_the_conductivity": 10.9, "part_of_the_mean_Hall_coefficient_1e-10_m3_C": 2.37}, {"percent_of_the_conductivity": 37.7, "part_of_the_mean_Hall_coefficient_1e-10_m3_C": 7.7}, {"percent_of_the_conductivity": 49.4, "part_of_the_mean_Hall_coefficient_1e-10_m3_C": -7.84}, {"percent_of_the_conductivity": 2.0, "part_of_the_mean_Hall_coefficient_1e-10_m3_C": -1.22}, {"percent_of_the_conductivity": 0.0, "part_of_the_mean_Hall_coefficient_1e-10_m3_C": -0.017}]}, "magnetoresistance": {"about": "The rise of the resistivity in a field, in % and to no finer than 0.001, for equal paths. It depends only on the field times the path. A mean is over fields and currents along x, y and z. These values have no lab check.", "transverse_mean": {"r²SCAN": {"100 T nm": 1.8, "1000 T nm": 46.0}, "PBEsol": {"100 T nm": 1.8, "1000 T nm": 45.0}, "LAK": {"100 T nm": 1.7, "1000 T nm": 45.0}, "HSE06": {"100 T nm": 2.3, "1000 T nm": 58.0}}, "longitudinal_mean": {"r²SCAN": {"100 T nm": 0.76, "1000 T nm": 14.0}, "PBEsol": {"100 T nm": 0.82, "1000 T nm": 14.0}, "LAK": {"100 T nm": 0.73, "1000 T nm": 15.0}, "HSE06": {"100 T nm": 0.78, "1000 T nm": 15.0}}, "in_r²SCAN_at_100_T_nm": {"field along x": {"current along x": 0.89, "current along y": 1.7, "current along z": 2.2}, "field along y": {"current along x": 1.7, "current along y": 0.91, "current along z": 2.2}, "field along z": {"current along x": 1.6, "current along y": 1.6, "current along z": 0.48}}}, "Fermi_surface": {"r²SCAN": {"rho_lambda_1e-16_ohm_m2": {"along a": 50.6, "along c": 21.8, "mean": 35.1}, "mean_speed_1e5_m_s": 1.68, "ballistic_conductance_1e15_S_m2": {"(0001)": 0.285, "(10-10)": 0.162, "(11-20)": 0.165, "(10-11)": 0.199}}, "PBEsol": {"rho_lambda_1e-16_ohm_m2": {"along a": 50.7, "along c": 19.3, "mean": 32.9}, "mean_speed_1e5_m_s": 1.75, "ballistic_conductance_1e15_S_m2": {"(0001)": 0.319, "(10-10)": 0.165, "(11-20)": 0.17, "(10-11)": 0.21}}, "LAK": {"rho_lambda_1e-16_ohm_m2": {"along a": 49.8, "along c": 22.9, "mean": 35.8}, "mean_speed_1e5_m_s": 1.67, "ballistic_conductance_1e15_S_m2": {"(0001)": 0.272, "(10-10)": 0.163, "(11-20)": 0.167, "(10-11)": 0.196}}, "HSE06": {"rho_lambda_1e-16_ohm_m2": {"along a": 66.8, "along c": 30.3, "mean": 47.7}, "mean_speed_1e5_m_s": 1.91, "ballistic_conductance_1e15_S_m2": {"(0001)": 0.203, "(10-10)": 0.121, "(11-20)": 0.123, "(10-11)": 0.148}}}, "at_0_K": {"Hall_coefficient_1e-10_m3_C": {"r²SCAN": {"equal_mean_free_paths": {"field along a": -2.43, "field along c": 18.1, "mean": 4.43}, "equal_relaxation_times": {"field along a": -7.05, "field along c": 20.2, "mean": 2.03}}, "HSE06": {"equal_mean_free_paths": {"field along a": 0.266, "field along c": 37.3, "mean": 12.6}, "equal_relaxation_times": {"field along a": -9.47, "field along c": 27.4, "mean": 2.83}}}, "largest_change_of_a_component_with_finer_meshes_and_sheets_in_r²SCAN": {"equal_mean_free_paths": {"1e-10_m3_C": 0.018, "percent_of_the_largest_component": 0.1}, "equal_relaxation_times": {"1e-10_m3_C": 0.042, "percent_of_the_largest_component": 0.2}}}, "copper_calculated_likewise": {"Hall_coefficient_at_295_K_1e-10_m3_C": {"with_the_phonons'_scattering": {"r²SCAN": -0.399, "PBEsol": -0.389, "RPBE": -0.477}, "equal_mean_free_paths": {"r²SCAN": -0.357, "PBEsol": -0.358, "LAK": -0.35, "HSE06": -0.375}, "equal_relaxation_times": {"r²SCAN": -0.452, "PBEsol": -0.453, "LAK": -0.444, "HSE06": -0.472}}, "transverse_magnetoresistance_at_100_T_nm_percent": {"r²SCAN": 0.027, "PBEsol": 0.027, "LAK": 0.027, "HSE06": 0.028}}, "structure_in_r²SCAN": {"conventional_cell": {"lengths_A": [5.1329, 5.1329, 9.467], "angles_deg": [90.0, 90.0, 120.0]}, "primitive_vectors_A": [[5.1329, 0.0, 0.0], [-2.5664, 4.4452, 0.0], [0.0, 0.0, 9.467]], "fractional_sites": [["Ti", 0.9935, 0.3273, 0.6175], ["Ti", 0.6727, 0.6661, 0.6175], ["Ti", 0.3339, 0.0065, 0.6175], ["Ti", 0.6727, 0.0065, 0.8825], ["Ti", 0.3339, 0.3273, 0.8825], ["Ti", 0.9935, 0.6661, 0.8825], ["Ti", 0.0065, 0.6727, 0.3825], ["Ti", 0.3273, 0.3339, 0.3825], ["Ti", 0.6661, 0.9935, 0.3825], ["Ti", 0.3273, 0.9935, 0.1175], ["Ti", 0.6661, 0.6727, 0.1175], ["Ti", 0.0065, 0.3339, 0.1175], ["O", 0.0, 0.0, 0.25], ["O", 0.0, 0.0, 0.75], ["O", 0.3333, 0.6667, 0.25], ["O", 0.6667, 0.3333, 0.75]]}, "notes_on_the_results": {"doubts": ["In HSE06 the program warned of a possible lower state, with a gap or unpaired spins, though true metals can get that warning too. None was searched for.", "The mean Hall coefficient's sign depends on the scattering: r²SCAN's for equal paths is the opposite of that for equal times, and so may be wrong.", "In r²SCAN its bands' parts of the mean Hall coefficient for equal paths nearly cancel, so unequal scattering could change even its sign.", "In r²SCAN its ρλ differs 2.3-fold between directions, so a polycrystal's Hall coefficient can lie far from this mean."]}, "run_times": ["r²SCAN relaxation of the crystal, with a search for lower electronic states, in our DFT code (16 atoms): 270 s on 32 vCPUs (AMD EPYC 9755).", "r²SCAN Fermi sheets at 295 K, with their orbits in a magnetic field, in our DFT code (16 atoms): 217 s on 16 vCPUs (AMD EPYC).", "r²SCAN Fermi sheets at 0 K, with their orbits in a magnetic field, in our DFT code, 2 runs (16 atoms): 23 to 181 s each on 16 vCPUs (AMD EPYC, Intel Xeon).", "PBEsol Fermi sheets at 295 K, with their orbits in a magnetic field, in our DFT code (16 atoms): 432 s on 16 vCPUs (Intel Xeon).", "LAK Fermi sheets at 295 K, with their orbits in a magnetic field, in our DFT code (16 atoms): 291 s on 16 vCPUs (Intel Xeon).", "HSE06 Fermi sheets at 295 K, with their orbits in a magnetic field, in our DFT code (16 atoms): 1,612 s on 16 vCPUs (Intel Xeon).", "HSE06 Fermi sheets at 0 K, with their orbits in a magnetic field, in our DFT code (16 atoms): 234 s on 16 vCPUs (AMD EPYC)."]}